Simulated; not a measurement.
{"formula": "Sc6Zn2In", "space_group": "Immm", "property": "Bader charges", "method": {"name": "r²SCAN, with Bader's analysis of the density", "program": "our DFT code", "known_error": "In our tests on over 100 crystals, our DFT code's and VASP's mean charges of an element differed by 0.01 e in the median, and by about 0.3 e at most, in perchlorates, where our DFT code's match a calculation with all the electrons."}, "notes": ["Sites are numbered by element in the order of the structure's list, and are given only where an element's atoms differ by 0.05 e or more.", "A Bader charge is not an oxidation state: in a salt it's usually smaller, and in an alloy it also counts how the atoms share the space.", "Our own script averages the atoms' charges, and gives any maximum of the density on a bond between two like atoms of a non-metal or metalloid to those atoms.", "Electrons between the atoms, as in an electride, count as an atom's unless the density has a maximum there."], "values": {"mean_charges_e": {"Sc": 1.12, "Zn": -2.12, "In": -2.49}, "charges_of_unlike_sites_e": {"Sc1": 1.21, "Sc2": 0.85, "Sc3": 1.31, "Zn1": -2.06, "Zn2": -2.18, "In1": -2.24, "In2": -2.74}, "mean_basin_volumes_Å3": {"Sc": 16.3, "Zn": 29.0, "In": 42.6}}, "structure": {"cell": {"a": 9, "b": 8.978, "c": 9.834}, "sites": [["Sc", "8l", 0, 0.2051, 0.183], ["Sc", "8m", 0.2941, 0, 0.2394], ["Sc", "8n", 0.3102, 0.2816, 0], ["Zn", "4e", 0.1452, 0, 0], ["Zn", "4i", 0, 0, 0.3774], ["In", "2b", 0, 0.5, 0.5], ["In", "2d", 0.5, 0, 0.5]], "relaxed_in": "r²SCAN", "starting_structure": "a calculated one from the Alexandria database"}, "ground_state": {"method": "r²SCAN", "program": "our DFT code", "energy_above_hull_meV_per_atom": 58, "magnetic_order": "none"}, "run_times": {"this_property": ["Our DFT code, r²SCAN single point with Bader charges (18 atoms, 6×6×6 k-mesh): 14 s on 16 vCPUs (AMD EPYC)."]}}